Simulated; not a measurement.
{"formula": "Ba2TeSe", "space_group": "R3m", "property": "spin–orbit splittings at the band edges", "method": {"name": "r²SCAN with spin–orbit coupling", "program": "dft", "known_error": "In our tests on 11 semiconductors with no atom heavier than tellurium, r²SCAN's split-off energies were typically 5% under the measured ones (in Carrier and Wei, arXiv:cond-mat/0403409), while its gaps are usually too narrow, and its spin splittings have had only one test against measurement (Sakano et al., arXiv:1205.3005)."}, "notes": ["The bands, and so the gap, were made self-consistent with spin–orbit coupling, with no atom moved.", "Coordinates of k are in the reciprocal axes of the conventional cell.", "The remaining notes are on the crystal's structure and ground state.", "The gap in r²SCAN+rVV10 is typically 20 to 30% too narrow, by our tests.", "With spin–orbit coupling a gap in r²SCAN+rVV10 is usually too narrow, so it needn't be nearer the real one than the gap without."], "caution": "The crystal's structure or ground state is in some doubt; see the notes after the results.", "values": {"r²SCAN_gap_without_the_coupling_eV": 2.27, "r²SCAN_gap_with_the_coupling_eV": 2.13, "valence_top_at": "near k = (0.01, 0.01, 0)", "conduction_bottom_at": "zone-boundary point k = (0, 0.5, 1)", "valence_spin_splitting_meV": 12, "valence_spin_splitting_coefficient_α_eV_Å": 0.23, "conduction_spin_splitting_meV": 0, "conduction_spin_splitting_coefficient_α_eV_Å": "under 0.05"}, "structure": {"cell": {"a": 4.686, "c": 24.909}, "sites": [["Ba", "3a", 0, 0, 0], ["Ba", "3a", 0, 0, 0.1599], ["Te", "3a", 0, 0, 0.5794], ["Se", "3a", 0, 0, 0.7478]], "relaxed_in": "r²SCAN+rVV10", "starting_structure": "a calculated one from the Alexandria database"}, "ground_state": {"method": "r²SCAN+rVV10", "program": "dft", "energy_above_hull_meV_per_atom": 102, "magnetic_order": "none"}, "notes_on_the_results": {"notes": ["Without the coupling, the valence edge at Γ has three levels within 202 meV. With it, the second pair of levels there lies 126 meV lower than the first, and the third 719 meV lower. The closest fit to one threefold level has a split-off energy of 637 meV. That doesn't count as a value, since without the coupling another level lies 702 meV lower, and the coupling here may be strong enough to mingle the two.", "Without the coupling, the conduction edge isn't a threefold level that lies clear of the other bands, so it gets no split-off energy.", "Spins at the valence edge: the band's two branches lie 12 meV apart. The edge lies 0.028 Å⁻¹ from Γ, where time reversal makes them meet, and 3.3 meV higher than the band there. Near Γ they part by 2αk, with a linear coefficient α of 0.23 eV Å across [0 0 1] and next to nothing along it. The spins circle round the point at right angles to k, in Rashba's pattern. Their component along any one axis makes up at most 50% of their squared length, with each direction of k weighted by its splitting squared. Rashba's pattern makes up 100% of the spins' squared length, with the same weights.", "Spins at the conduction edge: the band's two branches lie within 1 meV of each other. Near the zone-boundary point k = (0, 0.5, 1) they have no splitting that is linear in k, or one with a coefficient under 0.05 eV Å. The fit gives about 0.044, which is too small to be resolved here.", "The remaining notes are on the crystal's structure and ground state.", "Another structure of this formula, one from Alexandria in space group R-3m, lies 90 meV per atom below the crystal."]}, "run_times": {"this_property": ["r²SCAN single point, 2 runs (4 atoms): 7 s (64 k-points) and 13 s (256 k-points) on 4 vCPUs (Intel Xeon).", "r²SCAN single point with band energies, 2 runs (4 atoms, 64 k-points): 8 s (bands at 9 k-points) and 19 s (bands at 48 k-points) on 4 vCPUs (Intel Xeon).", "r²SCAN+SOC single point with band energies (4 atoms, 64 k-points, with a search for the band edges over many further k-points): 14 s on 16 vCPUs (Intel Xeon).", "Together these used 6.9 vCPU-minutes."]}}